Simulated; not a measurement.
{"material": "amorphous SiO₂/largely crystalline HfO₂ with an oxide layer of 75% Na and 25% Tb", "family": "dipole layers between amorphous silica and largely crystalline hafnia", "design": {"dopant": "Na", "codopant": "Tb", "share": 25}, "added_cations_1e14_per_cm2": {"Na": 5.44, "Tb": 1.81}, "method": "Learned potentials made this structure. NEP89 quenched the two films, and PET-MAD relaxed them, and then, with every mass set to 25 u, melted the middle of the stack at 5000 K, held it at 3200 K for 4.5 ps, cooled it to 1400 K in 9 ps and then to 100 K, and relaxed it. r²SCAN in our DFT code at 500 eV (PAW, Γ point, dipole correction) then relaxed it for up to 12 steps, towards 0.12 eV/Å. Atoms tagged 0 stayed where the potentials put them, and those tagged 2 moved as one body. The undoped stacks' and crystalline oxides' values were calculated beforehand in our DFT code, with the same PAW files. A threshold shift is the vacuum step of a blank, which is the same stack with a layer of HfO₂, less this stack's. The learned potential is poor for open 4f shells, so it melted Y in place of Tb, and only the DFT relaxation tells the two apart. There Tb is trivalent, with its 4f electrons held in the core, so their levels are left out of the gap.", "check_against_measurements": "This method missed its check: for six elements, differences between mean shifts were 0.32 V off, where 0.25 was allowed and predicting no change gives 0.44. That supports a large change's direction, and not its size. The other quantities are unchecked. No measured shift was compared for Na. No measured shift was compared for Tb.", "limits": "There is no silicon channel, gate metal or fixed charge, and the layer was put at the interface by hand. The potentials have no explicit long-range electrostatics. PET-MAD's energies favour large dipoles more than r²SCAN's do, so it probably exaggerates differences between layers. The slab's free faces can set its gap. The melt's height is fixed by an assumed volume for each oxide, which the added thickness mostly repeats.", "note": "This is one small glass. Its step scatters from glass to glass by 0.6 to 1.2 V, depending on the layer, so only the mean of many is a prediction. A state's shares are as our DFT code divides it among the atoms, and another division would give other shares.", "caution": "Some of these results are doubtful; see the notes after them.", "zero_of_the_shifts": "The blank only adds HfO₂ to HfO₂, which should shift nothing, yet its vacuum step lies 0.26 ± 0.05 V from that of the stack with no layer, for an unknown cause. So the zero of these shifts is unsure by about that much, and those from the blank were mostly more negative than the measured ones.", "threshold_shift_of_all_cells_V": {"mean": -1.317, "standard_error": 0.083, "cells": 126, "mean_from_the_stack_with_no_layer": -1.059}, "r2SCAN": {"vacuum_step_hafnia_less_silica_eV": -0.417, "slab_gap_eV": 4.02, "highest_filled_state_shares": {"O": 0.93, "Si": 0.05, "Hf": 0.0, "Tb": 0.0, "Na": 0.02}, "lowest_empty_state_shares": {"O": 0.62, "Si": 0.3, "Hf": 0.01, "Tb": 0.01, "Na": 0.06}, "threshold_shift_V": -1.228, "largest_force_left_eV_per_angstrom": 0.116, "dopants": {"Na": {"effective_coordination_number": 3.73, "oxygen_bond_angstrom": 2.29, "share_of_its_oxygens_on_Si": 0.71, "share_of_its_oxygens_on_Hf": 0.43}, "Tb": {"effective_coordination_number": 4.34, "oxygen_bond_angstrom": 2.184, "share_of_its_oxygens_on_Si": 0.38, "share_of_its_oxygens_on_Hf": 0.62}}, "Si_O_Si_bridges": 44, "oxygens_on_one_Si": 8, "O_O_bonds": 0}, "structure_from_the_learned_potentials": {"cell_angstrom": [10.5, 10.5, 28.0], "elements": "O O O O O O Si Si Si O O O Si O Si Si Si Si O O O O O Si O O O Si O O Si O O O Si O O O Si O O Si O O O O O Si Si O Si O O O O O Si O O Si O Si O Si Si Si O O Si O O O O Hf Hf O Hf Hf O O Hf O O O Hf O O O O O O O Hf O Hf O O O O O Hf Hf O O O Hf Hf Hf O Hf O Hf O O O Hf O Hf O O O O O Hf O O O O O Hf O O Hf O Hf O O O Hf O O Hf Hf O Tb Na O Na Na O O Tb O O Na O Na Na", "tags": "11001100000011010001100001110101101101101100000100001011100001010101011112222112122221212122212121222122211211112112121221211112221211111111221211111111111111", "positions_angstrom": [[6.932, 6.97, 11.677], [1.983, 5.958, 10.33], [2.245, 6.961, 5.79], [9.739, 0.756, 5.003], [0.696, 1.15, 10.848], [6.677, 10.472, 10.252], [4.377, 3.445, 6.571], [8.325, 4.834, 6.352], [2.793, 5.748, 6.718], [3.972, 4.904, 5.939], [1.731, 2.239, 8.642], [9.006, 8.667, 5.331], [7.372, 0.75, 14.558], [3.229, 10.403, 12.225], [6.05, 4.673, 8.58], [7.606, 0.467, 11.476], [5.438, 9.182, 6.408], [8.047, 7.608, 6.128], [8.058, 1.578, 6.774], [1.693, 3.474, 10.897], [2.903, 8.392, 10.107], [2.16, 9.079, 7.541], [0.265, 2.458, 6.58], [9.608, 6.411, 8.363], [4.755, 3.789, 8.132], [7.006, 3.492, 9.314], [10.316, 3.317, 16.985], [0.088, 10.141, 11.086], [3.973, 8.956, 5.732], [4.808, 7.151, 13.294], [6.451, 1.424, 6.652], [7.852, 2.06, 11.359], [2.816, 4.859, 12.865], [10.213, 9.863, 7.211], [7.647, 6.017, 10.596], [9.728, 3.095, 9.775], [1.187, 9.284, 5.133], [6.495, 5.958, 9.424], [1.771, 4.951, 11.642], [9.506, 5.06, 7.464], [9.117, 6.389, 9.928], [5.302, 7.272, 11.791], [5.422, 9.258, 8.051], [1.712, 4.614, 7.19], [3.032, 2.526, 6.458], [6.487, 8.022, 6.001], [5.645, 2.652, 5.94], [3.195, 6.836, 9.692], [9.346, 2.083, 5.914], [3.34, 6.514, 8.031], [2.411, 8.58, 6.005], [6.914, 4.845, 7.199], [6.991, 0.274, 12.977], [8.411, 7.38, 7.737], [0.376, 9.388, 9.658], [8.976, 10.209, 11.222], [0.753, 2.505, 9.992], [0.404, 7.352, 8.134], [8.251, 6.157, 5.415], [1.647, 2.975, 7.212], [6.047, 0.08, 5.848], [3.694, 9.579, 10.964], [5.942, 1.275, 8.185], [8.192, 3.277, 10.39], [10.173, 9.781, 5.59], [5.566, 0.01, 9.089], [8.738, 3.546, 5.43], [4.131, 0.208, 9.826], [0.667, 8.96, 8.154], [0.358, 5.388, 12.261], [0.655, 9.336, 12.288], [7.852, 2.28, 14.763], [0.101, 6.113, 17.889], [2.024, 4.294, 21.464], [9.021, 4.288, 21.47], [0.272, 0.152, 21.172], [0.277, 6.877, 22.566], [7.159, 8.063, 18.824], [5.446, 9.329, 19.302], [7.275, 5.403, 21.185], [9.821, 1.774, 15.579], [7.275, 0.154, 21.179], [5.526, 5.734, 22.997], [0.256, 2.874, 20.981], [3.773, 1.624, 22.565], [2.195, 6.759, 19.137], [2.022, 0.484, 22.982], [1.873, 5.344, 15.679], [5.521, 2.922, 22.95], [2.079, 9.298, 19.338], [2.032, 8.177, 22.928], [3.791, 8.126, 20.977], [0.268, 1.626, 22.564], [3.807, 6.518, 17.145], [3.782, 6.879, 22.565], [0.939, 0.722, 16.044], [9.028, 8.174, 22.942], [0.21, 2.533, 14.085], [2.028, 5.737, 22.988], [2.015, 2.924, 22.931], [5.527, 9.539, 21.461], [0.436, 7.904, 18.866], [9.024, 0.479, 22.99], [3.776, 0.154, 21.171], [5.532, 8.176, 22.94], [7.344, 2.658, 18.921], [5.424, 10.449, 17.307], [5.527, 4.288, 21.473], [7.019, 9.22, 17.254], [3.756, 2.562, 18.762], [1.921, 3.963, 19.237], [5.602, 5.237, 17.584], [5.518, 0.479, 22.988], [7.586, 6.43, 17.682], [5.582, 5.18, 15.591], [7.271, 1.625, 22.572], [5.75, 1.474, 18.62], [9.023, 9.538, 21.463], [8.758, 0.037, 15.042], [9.03, 5.732, 22.994], [3.781, 2.875, 20.984], [1.778, 1.454, 18.837], [3.779, 5.401, 21.18], [2.046, 10.426, 17.492], [7.262, 3.832, 17.323], [3.803, 4.023, 17.462], [5.543, 3.956, 19.34], [9.014, 2.922, 22.948], [7.269, 2.872, 20.987], [2.025, 9.543, 21.457], [9.063, 8.708, 19.256], [0.273, 5.4, 21.179], [3.839, 7.911, 18.799], [3.78, 9.208, 17.186], [0.119, 2.608, 18.902], [5.497, 6.764, 19.017], [9.055, 4.069, 19.334], [0.708, 8.864, 17.21], [2.159, 5.348, 17.673], [3.697, 1.209, 17.242], [0.271, 8.125, 20.98], [7.279, 6.879, 22.572], [8.985, 5.052, 17.249], [7.281, 8.123, 20.982], [3.823, 5.853, 14.732], [3.4, 1.961, 11.261], [9.129, 5.28, 15.322], [7.253, 4.367, 14.412], [0.251, 7.396, 11.343], [8.016, 4.615, 11.328], [4.446, 6.41, 10.663], [0.394, 4.647, 14.297], [5.09, 8.819, 11.375], [6.006, 0.373, 15.372], [4.954, 9.67, 13.642], [8.978, 1.5, 18.63], [9.112, 8.803, 16.262], [1.484, 0.307, 13.703]]}, "structure_after_r2SCAN": {"cell_angstrom": [10.5, 10.5, 28.0], "elements": "O O O O O O Si Si Si O O O Si O Si Si Si Si O O O O O Si O O O Si O O Si O O O Si O O O Si O O Si O O O O O Si Si O Si O O O O O Si O O Si O Si O Si Si Si O O Si O O O O Hf Hf O Hf Hf O O Hf O O O Hf O O O O O O O Hf O Hf O O O O O Hf Hf O O O Hf Hf Hf O Hf O Hf O O O Hf O Hf O O O O O Hf O O O O O Hf O O Hf O Hf O O O Hf O O Hf Hf O Tb Na O Na Na O O Tb O O Na O Na Na", "tags": "11001100000011010001100001110101101101101100000100001011100001010101011112222112122221212122212121222122211211112112121221211112221211111111221211111111111111", "positions_angstrom": [[6.952, 6.824, 11.712], [2.019, 5.894, 10.304], [2.245, 6.961, 5.79], [9.739, 0.756, 5.003], [0.852, 1.034, 10.821], [6.81, 10.319, 10.129], [4.377, 3.445, 6.571], [8.325, 4.834, 6.352], [2.793, 5.748, 6.718], [3.972, 4.904, 5.939], [1.731, 2.239, 8.642], [9.006, 8.667, 5.331], [7.37, 0.123, 14.439], [3.306, 10.268, 12.251], [6.05, 4.673, 8.58], [7.598, 0.349, 11.431], [5.438, 9.182, 6.408], [8.047, 7.608, 6.128], [8.058, 1.578, 6.774], [1.51, 3.43, 10.871], [2.946, 8.354, 10.091], [2.16, 9.079, 7.541], [0.265, 2.458, 6.58], [9.608, 6.411, 8.363], [4.755, 3.789, 8.132], [6.975, 3.458, 9.299], [10.446, 2.493, 16.706], [0.151, 10.077, 11.101], [3.973, 8.956, 5.732], [4.753, 6.938, 13.244], [6.451, 1.424, 6.652], [7.648, 1.981, 11.376], [3.15, 4.455, 12.531], [10.213, 9.863, 7.211], [7.696, 5.925, 10.606], [9.638, 2.82, 9.76], [1.187, 9.284, 5.133], [6.565, 5.93, 9.422], [1.912, 4.844, 11.589], [9.506, 5.06, 7.464], [9.154, 6.349, 9.939], [5.317, 7.13, 11.772], [5.422, 9.258, 8.051], [1.712, 4.614, 7.19], [3.032, 2.526, 6.458], [6.487, 8.022, 6.001], [5.645, 2.652, 5.94], [3.217, 6.799, 9.682], [9.346, 2.083, 5.914], [3.34, 6.514, 8.031], [2.411, 8.58, 6.005], [6.914, 4.845, 7.199], [6.905, -0.054, 12.839], [8.411, 7.38, 7.737], [0.344, 9.356, 9.646], [9.067, 10.303, 11.27], [0.72, 2.378, 9.965], [0.404, 7.352, 8.134], [8.251, 6.157, 5.415], [1.647, 2.975, 7.212], [6.047, 0.08, 5.848], [3.776, 9.504, 10.96], [5.942, 1.275, 8.185], [8.13, 3.139, 10.372], [10.173, 9.781, 5.59], [5.608, -0.007, 9.083], [8.738, 3.546, 5.43], [4.22, 0.182, 9.89], [0.667, 8.96, 8.154], [0.65, 5.351, 12.437], [0.697, 9.186, 12.247], [7.931, 1.612, 14.703], [0.028, 5.128, 17.591], [1.969, 3.203, 21.14], [8.966, 3.197, 21.147], [0.217, -0.939, 20.849], [0.222, 5.786, 22.242], [7.108, 7.05, 18.502], [5.386, 8.297, 18.98], [7.22, 4.312, 20.862], [9.875, 0.961, 15.334], [7.22, -0.937, 20.856], [5.472, 4.642, 22.673], [0.202, 1.783, 20.658], [3.718, 0.533, 22.242], [2.121, 5.716, 18.814], [1.967, -0.607, 22.659], [1.89, 4.496, 15.345], [5.466, 1.831, 22.626], [2.036, 8.248, 19.015], [1.977, 7.086, 22.605], [3.736, 7.035, 20.653], [0.214, 0.534, 22.241], [3.733, 5.523, 16.886], [3.727, 5.788, 22.241], [0.915, -0.169, 15.84], [8.973, 7.084, 22.619], [0.264, 1.77, 13.844], [1.973, 4.646, 22.665], [1.961, 1.833, 22.608], [5.473, 8.448, 21.137], [0.376, 6.894, 18.533], [8.969, -0.612, 22.666], [3.722, -0.937, 20.847], [5.477, 7.084, 22.616], [7.31, 1.644, 18.576], [5.382, 9.444, 17.076], [5.472, 3.197, 21.149], [6.932, 8.17, 16.901], [3.726, 1.562, 18.46], [1.874, 2.922, 18.92], [5.528, 4.241, 17.278], [5.464, -0.612, 22.664], [7.547, 5.432, 17.421], [5.521, 4.384, 15.276], [7.216, 0.534, 22.249], [5.711, 0.447, 18.377], [8.968, 8.447, 21.14], [8.721, -0.71, 14.77], [8.975, 4.641, 22.67], [3.726, 1.784, 20.66], [1.737, 0.408, 18.576], [3.724, 4.31, 20.857], [2.012, 9.409, 17.215], [7.174, 2.874, 17.035], [3.744, 3.013, 17.136], [5.471, 2.915, 19.017], [8.96, 1.831, 22.624], [7.214, 1.781, 20.664], [1.971, 8.452, 21.133], [9.007, 7.723, 18.932], [0.219, 4.309, 20.856], [3.769, 6.877, 18.493], [3.735, 8.193, 16.852], [0.119, 1.602, 18.575], [5.442, 5.74, 18.708], [8.999, 3.009, 19.02], [0.676, 7.862, 16.877], [2.075, 4.32, 17.346], [3.659, 0.198, 16.958], [0.216, 7.034, 20.656], [7.225, 5.788, 22.248], [8.913, 4.07, 16.977], [7.226, 7.032, 20.658], [3.831, 5.364, 14.553], [3.249, 1.982, 11.652], [9.036, 4.433, 15.074], [7.19, 3.6, 14.082], [0.251, 7.249, 11.452], [8.097, 4.502, 11.296], [4.487, 6.322, 10.589], [0.313, 3.929, 14.061], [5.147, 8.685, 11.355], [6.044, -0.302, 15.274], [4.85, 9.31, 13.623], [8.96, 0.569, 18.043], [9.065, 8.036, 15.988], [1.702, -0.097, 13.714]]}, "notes_on_the_results": {"known_limit": "Where our DFT code holds a lanthanide's 4f shell in the core, it uses pslibrary's PAW files with an added f projector. That projector was set by agreement with VASP, so a repeat in VASP isn't wholly independent. "}, "run_times": ["melt and quench of 2 cells with the learned potential PET-MAD, 64 runs (158 atoms): 2,491 to 6,196 s each on 4 vCPUs (AMD EPYC, Intel Xeon).", "r²SCAN relaxation in our DFT code, 127 runs (158 atoms): 100 to 1,220 s each on 16 vCPUs (AMD EPYC, Intel Xeon).", "HSE06 single point in our DFT code, 4 runs (158 atoms): 748 to 918 s each on 16 vCPUs (Intel Xeon)."]}